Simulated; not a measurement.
{"formula": "RbNaZn2Sb2", "space_group": "P-3m1", "property": "band gap under pressure", "method": {"name": "r²SCAN+rVV10, from cells of slightly less and more volume with the shape and atoms relaxed, at 0 K", "program": "dft", "known_error": "In our tests of r²SCAN on nine mostly stiff crystals without moments, the gap's dE/d ln V was on average 1.0 eV from the measured one and its dE/dP 7 meV per GPa, though a soft crystal's error per GPa can be many times that."}, "notes": ["The slopes leave out spin–orbit coupling, which can change them.", "The remaining notes are on the crystal's structure and ground state.", "Without spin–orbit coupling, a narrow gap in r²SCAN+rVV10 of a compound of Sb, Te, Hg or Tl can be too wide as well as too narrow.", "With spin–orbit coupling a gap in r²SCAN+rVV10 is usually too narrow, so it needn't be nearer the real one than the gap without."], "caution": "Some of these results are doubtful; see the notes after them.", "structure": {"cell": {"a": 4.496, "c": 9.842}, "sites": [["Rb", "1a", 0, 0, 0], ["Na", "1b", 0, 0, 0.5], ["Zn", "2d", "1/3", "2/3", 0.2972], ["Sb", "2d", "1/3", "2/3", 0.7224]], "relaxed_in": "r²SCAN+rVV10", "starting_structure": "a calculated one from the Alexandria database"}, "values": {"gap_slope_with_pressure_meV_per_GPa": 19.4, "gap_slope_with_log_volume_eV": -0.47, "least_direct_gap_slope_with_log_volume_eV": -0.51, "hydrostatic_bulk_modulus_GPa": 24.2}, "ground_state": {"method": "r²SCAN+rVV10", "program": "dft", "energy_above_hull_meV_per_atom": 3, "band_gap_eV": 1.01, "band_gap_with_spin_orbit_eV": 0.82, "magnetic_order": "none"}, "notes_on_the_results": {"notes": ["With 2% less and more volume (steps of 0.02 in ln V), and the shape and atoms relaxed, the pressure changes by +0.50 and −0.47 GPa, which is a bulk modulus of 24.2 GPa. Each 1% of volume changes a by 0.13% and c by 0.74%.", "The r²SCAN+rVV10 gap changes by +6 meV when squeezed and by −13 meV when stretched, so dE/d ln V is −0.47 eV and dE/dP is 19.4 meV per GPa. The two sides differ, so that slope is rough.", "The least direct gap changes by +7 meV when squeezed and by −14 meV when stretched, so its dE/d ln V is −0.51 eV and its dE/dP is 21.2 meV per GPa. The two sides differ, so that slope is rough.", "A slope of under 1 eV in the volume is within the method's error, so even its sign is unsure."]}, "run_times": {"this_property": ["r²SCAN+rVV10 relaxation in a fixed cell, 5 runs (6 atoms, 243 k-points): from 3 s (3 steps) to 12 s (4 steps) on 16 vCPUs, summing to 41 s.", "r²SCAN+rVV10 single point with band energies, 3 runs (6 atoms, 75 k-points, bands at 36 k-points): 10 to 11 s each on 4 vCPUs (Intel Xeon), summing to 32 s.", "Together these used 13 vCPU-minutes."]}}